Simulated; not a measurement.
{"formula": "Ti2IrZn", "space_group": "P4/mmm", "property": "electric field gradients and quadrupole couplings", "method": {"name": "r²SCAN", "program": "dft", "known_error": "These runs use's own PAW data, which differ from the ground state's."}, "notes": ["The gradients are for atoms at rest. Vzz is the tensor's principal value of largest size. A coupling is the size of eQVzz/h, for the isotope's tabulated quadrupole moment Q (Stone, IAEA, INDC(NDS)-0833, 2021).", "Spin–orbit coupling is left out, which can move the gradients at and beside Ir. In our tests it moved some heavy elements' by next to nothing, and Bi's in Bi₂Se₃ by over half."], "caution": "Some of these results are doubtful; see the notes after them.", "values": {"sites": {"Ti": {"Vzz_1e21_V_per_m2": -3.52, "asymmetry": 0.38, "isotope": "49Ti", "quadrupole_coupling_size_MHz": 21.0, "highest_NQR_line_MHz": 4.43}, "Ir": {"Vzz_1e21_V_per_m2": 16.0, "asymmetry": 0.0, "Vzz_axis": "along c", "isotope": "191Ir", "quadrupole_coupling_size_MHz": 315, "highest_NQR_line_MHz": 157}, "Zn": {"Vzz_1e21_V_per_m2": -1.52, "asymmetry": 0.0, "isotope": "67Zn", "quadrupole_coupling_size_MHz": 4.47, "highest_NQR_line_MHz": 1.34}}}, "structure": {"cell": {"a": 4.312, "c": 3.226}, "sites": [["Ti", "2e", 0, 0.5, 0.5], ["Ir", "1a", 0, 0, 0], ["Zn", "1c", 0.5, 0.5, 0]], "relaxed_in": "r²SCAN", "starting_structure": "a calculated one from the Alexandria database"}, "ground_state": {"method": "r²SCAN", "program": "dft", "energy_above_hull_meV_per_atom": 57, "magnetic_order": "none"}, "notes_on_the_results": {"notes": ["By Löwdin's projections in the DFT code, Ir's d orbitals hold 8.03 electrons, and dxy + dx²−y² − (dxz + dyz)/2 − dz² is −0.03, with z along the axis of Vzz. These counts move charge from anions to cations, so they compare only between sites with like neighbours, and to about 0.03 electron. A positive imbalance makes Vzz more positive, but uneven p orbitals, which aren't counted, often outweigh it.", "The gradient at Ir is less sure than the known error says.", "At Ti and Zn, a coarser mesh of k-points may change the gradient by up to a quarter, or by 0.04 × 10²¹ V/m² where it is small."]}, "run_times": {"this_property": ["r²SCAN single point with electric field gradients (4 atoms, 16,224 k-points): 37 s on 4 vCPUs (Intel Xeon).", "r²SCAN single point with electric field gradients on a coarser k-mesh as a check (4 atoms, 6,656 k-points): 65 s on 4 vCPUs (Intel Xeon).", "r²SCAN single point (4 atoms, 3,388 k-points): 22 s on 4 vCPUs (AMD EPYC).", "Together these used 8.3 vCPU-minutes."]}}